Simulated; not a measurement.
{"formula": "Ta2CoIr5", "space_group": "Amm2", "property": "relaxed structure and formation energy", "method": {"name": "r²SCAN", "program": "dft", "known_error": "On magnetic metals in our tests, it missed measured formation enthalpies by 0.08 eV per atom and volumes by 2% on average. Its competing phases and elements may have used any of our builds. Put on one zero, their energies agreed within 0.13 meV per atom in nine of ten, but about one magnetic run in fifty ended in another state."}, "notes": ["A learned potential took the relaxation's first steps, and DFT finished it. No distortion of lower symmetry was looked for, except any that an order of spins or orbitals brings, so the crystal may be unstable against one.", "The values with spin–orbit coupling rest on a further run, with no atom moved and the spins started along c. All the others leave it out.", "The hull is built from a list of measured and predicted phases of these elements, in the same method. Most of those were relaxed by a learned potential and then loosely by DFT, which in a few left the potential's cell as it was.", "In our tests the cohesive energies of 22 transition metals missed by 0.4 eV per atom on average, and a compound carries its elements' errors in proportion.", "The states at the Fermi level are averaged over about 0.1 eV.", "A label such as Ta1 counts that element's sites, in the structure's order.", "The formation energy is relative to bcc Ta, ferromagnetic fcc Co (lower in r²SCAN than its usual form) and fcc Ir.", "Our list of phases has no other structure of this formula, so none was compared.", "r²SCAN puts the magnetic metals Cr, Fe and Co too low in energy beside many of their compounds, so one that has been made can seem unstable, most of all where that element is among its competing phases. In our tests, the formation energies of CoSb, Co₂P, Zr₂Co, HfCo₂, FeGe, FeSi and Cr₃Si lay about 0.1 to 0.2 eV per atom above measured ones, but those of Pt's alloys with Cr or Fe (CrPt₃, FePt, FePt₃ and Fe₃Pt) lay about as far below.", "r²SCAN can give a metal moments that are too large, or that the real one lacks, and can choose the wrong order."], "structure": {"cell": {"a": 4.419, "b": 5.516, "c": 9.504}, "sites": [["Ta", "2a", 0, 0, 0], ["Ta", "2b", 0.5, 0, 0.3332], ["Co", "2a", 0, 0, 0.5007], ["Ir", "2b", 0.5, 0, 0.828], ["Ir", "4d", 0, 0.245, 0.7482], ["Ir", "4e", 0.5, 0.2421, 0.58]], "relaxed_in": "r²SCAN", "before_relaxation": {"source": "a calculated one from the Open Quantum Materials Database", "space_group": "Amm2", "cell": {"a": 4.438, "b": 5.537, "c": 9.568}, "sites": [["Ta", "2a", 0, 0, 0], ["Ta", "2b", 0.5, 0, 0.336], ["Co", "2a", 0, 0, 0.5039], ["Ir", "2b", 0.5, 0, 0.8296], ["Ir", "4d", 0, 0.2466, 0.7478], ["Ir", "4e", 0.5, 0.2412, 0.5819]]}}, "values": {"formation_energy_eV_per_atom": -0.635, "energy_above_hull_meV_per_atom": 11, "cohesive_energy_eV_per_atom": 7.67, "band_gap_eV": 0.0, "states_at_fermi_level_per_eV_per_atom": 0.36, "unenhanced_sommerfeld_coefficient_mJ_per_K2_per_mol_of_atoms": 0.85, "density_g_per_cm3": 19.81, "volume_Å3_per_atom": 14.48, "magnetic_order": "antiferromagnetic", "kind_of_order_is_decided_in_this_method": true, "net_moment_μB_per_formula_unit": 0.0, "formation_energy_with_spin_orbit_eV_per_atom": -0.637, "band_gap_with_spin_orbit_eV": 0.0, "states_at_fermi_level_with_spin_orbit_per_eV_per_atom": 0.35, "dimensions_of_bonding": 3, "is_polar": true, "nearest_neighbours_Å": {"Ir–Ir": 2.67, "Co–Ir": 2.69, "Ta–Ir": 2.7}, "neighbours": {"Ta1": "10 Ir (4 at 2.74 and 6 at 2.75 Å) and 2 Co at 2.76 Å [anticuboctahedron]", "Ta2": "10 Ir at 2.70 to 2.80 Å and 2 Co at 2.72 Å [anticuboctahedron]", "Co": "8 Ir (4 at 2.69, 2 at 2.71 and 2 at 2.78 Å) and 4 Ta (2 at 2.72 and 2 at 2.76 Å) [anticuboctahedron]", "Ir1": "8 Ir (4 at 2.70, 2 at 2.71 and 2 at 2.79 Å) and 4 Ta (2 at 2.75 and 2 at 2.76 Å) [anticuboctahedron]", "Ir2": "6 Ir (3 at 2.70, 2 at 2.73 and 1 at 2.81 Å), 2 Co at 2.71 and 2.78 Å and 4 Ta (2 at 2.74 and 2 at 2.75 Å) [anticuboctahedron]", "Ir3": "6 Ir at 2.67 to 2.85 Å, 2 Co at 2.69 Å and 4 Ta (1 at 2.70, 2 at 2.74 and 1 at 2.80 Å) [anticuboctahedron]"}, "shortest_distances_of_other_pairs_Å": {"Ta–Ta": 3.86}, "lowest_mixture_of_other_formulas": [{"formula": "TaIr3", "space_group": "Pm-3m", "share_of_atoms": 0.5, "formation_energy_eV_per_atom": -0.751, "structure_is_from": "the Materials Project"}, {"formula": "TaIr2", "space_group": "I4_1/amd", "share_of_atoms": 0.375, "formation_energy_eV_per_atom": -0.723, "structure_is_from": "our own calculations"}, {"formula": "Co", "share_of_atoms": 0.125}], "energy_above_that_mixture_meV_per_atom": 11}, "run_times": {"relaxation_and_ground_state": ["The learned potential PET-OMat, first guess at the structure, which DFT may not use (8 atoms): 8 s on 4 vCPUs (Intel Xeon).", "r²SCAN single point, 6 runs: from 24 s (8 atoms, 256 k-points, light settings) to 2.1 min (16 atoms, 128 k-points, spin-polarised, light settings) on 4 vCPUs (Intel Xeon), summing to 6.7 min.", "r²SCAN single point, 5 runs (spin-polarised): from 22 s (16 atoms, 180 k-points, light settings) to 59 s (16 atoms, 392 k-points) on 16 vCPUs (Intel Xeon), summing to 2.8 min.", "r²SCAN relaxation, 2 runs (spin-polarised): 23 s (8 atoms, 336 k-points, 5 steps) and 75 s (16 atoms, 168 k-points, 4 steps) on 16 vCPUs (Intel Xeon).", "r²SCAN single point with band energies (16 atoms, 392 k-points, bands at 192 k-points, spin-polarised): 77 s on 16 vCPUs (Intel Xeon).", "r²SCAN single point with density of states (16 atoms, 96 k-points, 768-point k-mesh for the density of states, spin-polarised): 99 s on 16 vCPUs (Intel Xeon).", "r²SCAN+SOC single point with density of states (16 atoms, 96 k-points, 768-point k-mesh for the density of states): 3.8 min on 16 vCPUs (Intel Xeon).", "Together these used 3.4 vCPU-hours."]}}